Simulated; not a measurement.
{"formula": "C8H11Cl2O2PPd", "space_group": "P-1", "property": "effective masses", "method": {"name": "r²SCAN+rVV10 without spin–orbit coupling or phonons, as the bare bands' conductivity masses, averaged over each edge's carriers at 300 K", "program": "The DFT code and BoltzTraP2 26.3.1"}, "notes": ["A carrier's mass is the harmonic mean over directions.", "The distance to the next band is the least at one k-point, among the states within 0.1 eV of the edge.", "A density-of-states mass gives the effective density of states at 300 K, and can lie under the conductivity mass where a band isn't parabolic.", "Values are capped at 50 mₑ. A heavier mass is only rough, and the interpolation's noise can make it far too light.", "Coordinates of k are in the reciprocal axes of the conventional cell.", "The remaining notes are on the crystal's structure and ground state.", "In a crystal of molecules, the gap in r²SCAN+rVV10 was typically 35 to 45% narrower than by G₀W₀ in our tests."], "caution": "Some of these results are doubtful; see the notes after them.", "structure": {"cell": {"a": 6.848, "b": 8.88, "c": 9.804, "alpha": 87.4, "beta": 91.5, "gamma": 69.54}, "sites": [["Pd", "2i", 0.1008, 0.3758, 0.1471], ["H", "2i", 0.0622, 0.576, 0.5606], ["H", "2i", 0.0881, 0.1055, 0.8009], ["H", "2i", 0.0924, 0.6979, 0.4185], ["H", "2i", 0.1682, 0.0114, 0.6441], ["H", "2i", 0.227, 0.9971, 0.0279], ["H", "2i", 0.2634, 0.6617, 0.5665], ["H", "2i", 0.2712, 0.4164, 0.8044], ["H", "2i", 0.3498, 0.9685, 0.7865], ["H", "2i", 0.3705, 0.9378, 0.4612], ["H", "2i", 0.3432, 0.3161, 0.5716], ["H", "2i", 0.4866, 0.26, 1.0047], ["C", "2i", 0.1048, 0.6794, 0.5292], ["C", "2i", 0.187, 0.9965, 0.7553], ["C", "2i", 0.2802, 0.9828, 0.2464], ["C", "2i", 0.3227, 0.928, 0.1151], ["C", "2i", 0.402, 0.8952, 0.3595], ["C", "2i", 0.3959, 0.3031, 0.7903], ["C", "2i", 0.4359, 0.248, 0.6599], ["C", "2i", 0.4842, 0.7847, 0.0968], ["P", "2i", 0.0663, 0.1672, 0.2573], ["O", "2i", 0.0419, 0.177, 0.4177], ["O", "2i", 0.1337, 0.8603, 0.8054], ["Cl", "2i", 0.1377, 0.6117, 0.0305], ["Cl", "2i", 0.3518, 0.3665, 0.31]], "relaxed_in": "r²SCAN+rVV10", "starting_structure": "a measured one from the Crystallography Open Database"}, "values": {"electron_mass_mₑ": 21, "electron_masses_by_direction_mₑ": {"at 4° from b": 8.1, "at 12° from [101]": "over 50", "at 20° from [10−1]": "over 50"}, "electron_density_of_states_mass_mₑ": 13, "effective_density_of_conduction_states_at_300_K_per_cm3": 1.2e+21, "conduction_bottom_at": "zone-boundary point k = (0, 0.5, 0)", "distance_to_the_next_conduction_band_eV": 0.14, "hole_mass_mₑ": "over 50", "hole_masses_by_direction_mₑ": {"at 11° from a": "over 50", "at 13° from the normal to the ac plane": "over 50", "at 9° from c": "over 50"}, "hole_density_of_states_mass_mₑ": 27, "effective_density_of_valence_states_at_300_K_per_cm3": 3.6e+21, "valence_top_at": "Γ", "distance_to_the_next_valence_band_eV": 0.01}, "ground_state": {"method": "r²SCAN+rVV10", "program": "dft", "energy_above_hull_meV_per_atom": 154, "magnetic_order": "none"}, "notes_on_the_results": {"notes": ["Electrons, whose edge lies at the zone-boundary point k = (0, 0.5, 0): 8.13 mₑ at 4° from b, 57 at 12° from [101] and 250 at 20° from [10−1], with a harmonic mean of 20.8. Their density-of-states mass, with all bands and valleys, is 12.9 mₑ. At the edge's own wavevector, the next band lies 0.22 eV higher. Among the states within 0.1 eV of the edge, that vertical distance falls to about 0.14 eV.", "The valence band comes within 0.02 eV of its top at the zone-boundary point k = (0, 0.5, 0) too.", "Holes, whose edge lies at Γ: 100 mₑ at 11° from a, 180 at 13° from the normal to the ac plane and 490 at 9° from c, with a harmonic mean of 170. Their band comes within 0.02 eV of that edge at the zone-boundary point k = (0, 0.5, 0), where the gap counts as direct. Their density-of-states mass, with all bands and valleys, is 27.3 mₑ. At the edge's own wavevector, the next band lies 0.05 eV lower. Among the states within 0.1 eV of the edge, that vertical distance falls to about 0.01 eV.", "With spin–orbit coupling the valence top is at a point near k = (−0.17, 0.17, 0.17), so the holes' masses may differ from these."], "on_the_method": {"known_error": "We have no test on crystals of molecules or on bands as narrow as its electrons' and holes', whose masses depend strongly on the functional, and whose real carriers often hop as small polarons."}}, "run_times": {"this_property": ["r²SCAN+rVV10 single point with band energies, 5 runs (50 atoms, 24 k-points): from 8 s (bands at 1 k-point) to 58 s (bands at 320 k-points) on 16 vCPUs, summing to 2.6 min.", "BoltzTraP2, band interpolation and Boltzmann transport (50 atoms, 8 bands, 224 irreducible k-points): 4 s on 4 vCPUs (AMD EPYC).", "Together these used 41 vCPU-minutes."]}}